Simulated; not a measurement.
{"formula": "La6Sn2C", "space_group": "Fm-3m", "property": "a calculation that gave no result", "of": {"calculation": "magnetocrystalline anisotropy", "settings": {"functional": "r2SCAN", "self-consistent": false}}, "method": {"name": "magnetocrystalline anisotropy, for the crystal as relaxed in r²SCAN", "program": "dft"}, "caution": "The crystal's structure or ground state is in some doubt; see the notes after the results.", "structure": {"cell": {"a": 10.265}, "sites": [["La", "24e", 0.2459, 0, 0], ["Sn", "8c", 0.25, 0.25, 0.25], ["C", "4a", 0, 0, 0]], "relaxed_in": "r²SCAN", "starting_structure": "a calculated one from the Alexandria database"}, "ground_state": {"method": "r²SCAN", "program": "dft", "energy_above_hull_meV_per_atom": 12, "magnetic_order": "antiferromagnetic"}, "notes_on_the_results": {"notes": ["The anisotropy is not settled, since the spins' response to spin–orbit coupling could not be solved.", "The remaining notes are on the crystal's structure and ground state.", "DFT often gives a metal weak moments that the real one lacks, so this one's may not be real.", "In its magnetic order, a distortion shifts atoms by up to 0.02 Å, which is averaged out in the structure that is given.", "Spin–orbit coupling takes the ground state's density of states at the Fermi level from 0.71 to 1.09 per eV per atom. So large a change may come from a sharp peak, and is then unreliable."]}, "run_times": {"this_calculation": ["r²SCAN single point with force-theorem magnetic anisotropy, stopped by an error, 2 runs (18 atoms, 108 k-points, spin-polarised): 2.1 to 2.5 min each on 16 vCPUs (AMD EPYC)."]}}